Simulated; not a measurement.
{"formula": "Sc4Ni3Ru", "space_group": "P4/mmm", "property": "orbital make-up of the electronic states", "method": {"name": "r²SCAN, with Löwdin's projections of the states", "program": "our DFT code", "known_error": "In our tests on 61 crystals, our DFT code and VASP agreed within 0.05 eV on a centre and 1 point on a share nine times in ten, but another choice of orbitals often changes a share by 10 to 60% of itself, and typically moves a centre by 0.1 eV, or by 0.3 for an early metal's d and 0.7 for a metal's p."}, "notes": ["Our DFT code projects the states on free atoms' orbitals, made orthogonal by Löwdin's method, and our own script averages over energy, so counts and shares are approximate.", "A shell's centre is the mean energy of the middle 80% of its filled states, over all its element's atoms, and its marks are the means around their 10% and 90% points. Its count includes its share of the bonds, so a formally empty shell has one too.", "Energies are from the Fermi level, and states are counted down to −12 eV, or −17 for Sc 3d. A shell may have gaps between its marks, so its centre is a mean and needn't be a level. Weight in a distant band can pull a mark far out, and the centre too.", "Densities of states are of both spins, and are converged to about 5%, except beside narrow peaks and in dips. Those at the Fermi level are averaged over about 0.1 eV, so beside a steep edge they take in its tail.", "The rest of the states lies in shells that aren't named, such as most elements' outer s, or in no orbital, as between the atoms. Most metals' empty p shells aren't projected on, so their neighbours' counts and shares take in part of that weight.", "The d shell of Sc is wide enough to take in part of the neighbours' states, so its weight in the filled states and at the Fermi level can be too high."], "values": {"filled_shells": {"Sc 3d": {"electrons_per_atom": 1.9, "centre_eV": -2.17, "lower_mark_eV": -3.7, "upper_mark_eV": -0.5}, "Ni 3d": {"electrons_per_atom": 8.9, "centre_eV": -2.06, "lower_mark_eV": -2.9, "upper_mark_eV": -1.2}, "Ru 4d": {"electrons_per_atom": 7.6, "centre_eV": -2.1, "lower_mark_eV": -3.4, "upper_mark_eV": -1.0}}, "states_at_the_fermi_level_per_eV_per_atom": 0.6, "mean_states_per_eV_per_atom_in_ranges_from_the_fermi_level": {"−1.5 to 0 eV": 0.78, "−0.3 to 0 eV": 0.55, "0 to 0.3 eV": 0.6, "0 to 1.5 eV": 0.81}, "shares_at_the_fermi_level_percent": {"Sc 3d": 37, "Ni 3d": 32, "Ru 4d": 6, "the rest": 25}, "states_at_the_fermi_level_per_eV_per_atom_of_its_element": {"Sc 3d": 0.45, "Ni 3d": 0.52, "Ru 4d": 0.28}}, "structure": {"cell": {"a": 3.178, "c": 12.494}, "sites": [["Sc", "2g", 0, 0, 0.1241], ["Sc", "2g", 0, 0, 0.3753], ["Ni", "1c", 0.5, 0.5, 0], ["Ni", "2h", 0.5, 0.5, 0.2463], ["Ru", "1d", 0.5, 0.5, 0.5]], "relaxed_in": "r²SCAN", "starting_structure": "a calculated one from the Alexandria database"}, "ground_state": {"method": "r²SCAN", "program": "our DFT code", "energy_above_hull_meV_per_atom": 6, "magnetic_order": "none"}, "notes_on_the_results": {"notes": ["Within 1.5 eV of the Fermi level the density of states, per eV and atom and averaged over about 0.1 eV, is highest (1.54) at the lower end of that range. Within 1.5 eV of the Fermi level it is lowest (0.44) at −0.30 eV."]}, "run_times": {"this_property": ["Our DFT code, r²SCAN single point with density of states (8 atoms, 363 k-points, 2,646-point k-mesh for the density of states): 15 s on 16 vCPUs (AMD EPYC)."]}}